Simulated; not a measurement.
{"material": "amorphous Ta₀.₆Ge₀.₄O₂.₃ on GaN", "family": "amorphous insulators on GaN and silicon carbide", "design": {"channel": "GaN", "host": "Ta", "guest": "Ge", "share": 0.4, "nitrogen": 0}, "what": "one periodic stack of amorphous Ta₀.₆Ge₀.₄O₂.₃ and GaN(0001), with two interfaces", "formula": "Ga120Ta20Ge13H18N120O85", "method": "Quenched from the melt with the learned potential PET-MAD, and partly relaxed in r²SCAN with the channel's inner planes held. The barriers use this stack's line-up, HSE06 edges for the channel, and dielectric-dependent PBE0 edges for the vibrating glass. The channel is two mirrored halves, whose backs are capped with hydrogen and face each other across a gap.", "check_against_measurements": {"summary": "Barriers for holes were compared with 18 photoemission values from three groups, mostly of simple oxides on GaN. A change of insulator within one group's values was 0.63 eV off, against 1.03 eV for predicting no change, but among the metal oxides alone it was hardly better than predicting no change. Barriers for electrons failed the same check (1.6 eV off, no better than no change), and oxynitrides, the interface's own dipole and the other properties are unchecked.", "properties": {"barrier for holes": {"bar": "missed, with an error in a change of 0.63 eV, where 0.5 was allowed and predicting no change gives 1.03", "least_change_taken_as_resolved": "0.65 eV"}}, "failed": {"barrier for electrons": "an error in a change of 1.63 eV, against a bar of 0.50 and 1.60 for predicting no change"}}, "known_limit": "Against 12 measured cases on GaN and SiC, ten of this method's conduction edges were within about 0.8 eV, as often high as low. MgO's was about 3 eV too low, and that of an oxide of Al and Ti 1.5 eV too high. So a change in the barrier for electrons between insulators was no better than predicting none.", "caveats": ["By our own rule, a cell is partly crystallised if its cations' strongest Bragg peak is over half a perfect crystal's. Glassy ones have 0.15 to 0.4 of it, and some lie between.", "The hybrid's gaps of these glasses can miss those of real films by about 2 eV either way. Silica's is 9.9 eV against a measured 8.9 (Afanas'ev and Stesmans, 2000), and MgO's barriers on GaN are 2.3 eV for holes and 0.1 for electrons, against a measured 1.2 and 2.8 (Supardan and colleagues, 2019)."], "against_photoemission": "This very pair wasn't compared. In the check's Ta₂O₅ on GaN, the insulator's conduction edge over the channel's valence edge is 0.78 eV above one group's measured value, and the barrier for holes is 0.44 eV above one group's measured value. This design may miss by another amount.", "quench_ps": 14.4, "partly_crystallised": false, "strongest_bragg_peak_of_the_cations": 0.218, "barriers_ev": {"electrons": 1.636, "holes": 1.468}, "r2scan_gap_at_one_k_point_ev": 2.289, "largest_force_left_ev_angstrom": 0.092, "structure_from_learned_potential": {"lattice_angstrom": [[9.567, 5.524, 0.0], [-9.567, 5.524, 0.0], [0.0, 0.0, 48.468]], "sites_fractional": [["Ga", 0.9984, 0.4953, 0.5737], ["Ga", 0.1747, 0.8284, 0.5824], ["Ga", 0.0052, 0.9978, 0.5767], ["Ga", 0.172, 0.3325, 0.5798], ["Ga", 0.334, 0.6719, 0.577], ["Ga", 0.3383, 0.1628, 0.579], ["Ga", 0.509, 0.5032, 0.5805], ["Ga", 0.6747, 0.8298, 0.5787], ["Ga", 0.5068, 0.9916, 0.5815], ["Ga", 0.6651, 0.3266, 0.5822], ["Ga", 0.8389, 0.6663, 0.5755], ["Ga", 0.8331, 0.1624, 0.5804], ["N", 0.1598, 0.6606, 0.564], ["N", 0.3395, 0.9939, 0.5671], ["N", 0.1729, 0.167, 0.5655], ["N", 0.3375, 0.5023, 0.5678], ["N", 0.5092, 0.8307, 0.5651], ["N", 0.5042, 0.3341, 0.5668], ["N", 0.6711, 0.6658, 0.5642], ["N", 0.8377, 0.9989, 0.5656], ["N", 0.6684, 0.1635, 0.5667], ["N", 0.8303, 0.4917, 0.5657], ["N", 0.0104, 0.8342, 0.5653], ["N", 0.0022, 0.3297, 0.5663], ["Ga", 0.1661, 0.6675, 0.5243], ["Ga", 0.3343, 0.9984, 0.5265], ["Ga", 0.1682, 0.1669, 0.5253], ["Ga", 0.3344, 0.5004, 0.5262], ["Ga", 0.5021, 0.8344, 0.5253], ["Ga", 0.5012, 0.3338, 0.5262], ["Ga", 0.6662, 0.6669, 0.5248], ["Ga", 0.8332, 0.9996, 0.5254], ["Ga", 0.6665, 0.1662, 0.5265], ["Ga", 0.8313, 0.4978, 0.5249], ["Ga", 0.0026, 0.834, 0.5253], ["Ga", 1.0, 0.3314, 0.5252], ["N", 0.0, 0.5, 0.5121], ["N", 0.1667, 0.8333, 0.5121], ["N", 0.0, 0.0, 0.5121], ["N", 0.1667, 0.3333, 0.5121], ["N", 0.3333, 0.6667, 0.5121], ["N", 0.3333, 0.1667, 0.5121], ["N", 0.5, 0.5, 0.5121], ["N", 0.6667, 0.8333, 0.5121], ["N", 0.5, 0.0, 0.5121], ["N", 0.6667, 0.3333, 0.5121], ["N", 0.8333, 0.6667, 0.5121], ["N", 0.8333, 0.1667, 0.5121], ["Ga", 0.0, 0.5, 0.4717], ["Ga", 0.1667, 0.8333, 0.4717], ["Ga", 0.0, 0.0, 0.4717], ["Ga", 0.1667, 0.3333, 0.4717], ["Ga", 0.3333, 0.6667, 0.4717], ["Ga", 0.3333, 0.1667, 0.4717], ["Ga", 0.5, 0.5, 0.4717], ["Ga", 0.6667, 0.8333, 0.4717], ["Ga", 0.5, 0.0, 0.4717], ["Ga", 0.6667, 0.3333, 0.4717], ["Ga", 0.8333, 0.6667, 0.4717], ["Ga", 0.8333, 0.1667, 0.4717], ["N", 0.1667, 0.6667, 0.4585], ["N", 0.3333, 1.0, 0.4585], ["N", 0.1667, 0.1667, 0.4585], ["N", 0.3333, 0.5, 0.4585], ["N", 0.5, 0.8333, 0.4585], ["N", 0.5, 0.3333, 0.4585], ["N", 0.6667, 0.6667, 0.4585], ["N", 0.8333, 1.0, 0.4585], ["N", 0.6667, 0.1667, 0.4585], ["N", 0.8333, 0.5, 0.4585], ["N", 0.0, 0.8333, 0.4585], ["N", 1.0, 0.3333, 0.4585], ["Ga", 0.1667, 0.6667, 0.4181], ["Ga", 0.3333, 1.0, 0.4181], ["Ga", 0.1667, 0.1667, 0.4181], ["Ga", 0.3333, 0.5, 0.4181], ["Ga", 0.5, 0.8333, 0.4181], ["Ga", 0.5, 0.3333, 0.4181], ["Ga", 0.6667, 0.6667, 0.4181], ["Ga", 0.8333, 1.0, 0.4181], ["Ga", 0.6667, 0.1667, 0.4181], ["Ga", 0.8333, 0.5, 0.4181], ["Ga", 0.0, 0.8333, 0.4181], ["Ga", 1.0, 0.3333, 0.4181], ["N", 0.0, 0.5, 0.4049], ["N", 0.1667, 0.8333, 0.4049], ["N", 0.0, 0.0, 0.4049], ["N", 0.1667, 0.3333, 0.4049], ["N", 0.3333, 0.6667, 0.4049], ["N", 0.3333, 0.1667, 0.4049], ["N", 0.5, 0.5, 0.4049], ["N", 0.6667, 0.8333, 0.4049], ["N", 0.5, 0.0, 0.4049], ["N", 0.6667, 0.3333, 0.4049], ["N", 0.8333, 0.6667, 0.4049], ["N", 0.8333, 0.1667, 0.4049], ["Ga", 0.0, 0.5, 0.3645], ["Ga", 0.1667, 0.8333, 0.3645], ["Ga", 0.0, 0.0, 0.3645], ["Ga", 0.1667, 0.3333, 0.3645], ["Ga", 0.3333, 0.6667, 0.3645], ["Ga", 0.3333, 0.1667, 0.3645], ["Ga", 0.5, 0.5, 0.3645], ["Ga", 0.6667, 0.8333, 0.3645], ["Ga", 0.5, 0.0, 0.3645], ["Ga", 0.6667, 0.3333, 0.3645], ["Ga", 0.8333, 0.6667, 0.3645], ["Ga", 0.8333, 0.1667, 0.3645], ["N", 0.1667, 0.6667, 0.3513], ["N", 0.3333, 1.0, 0.3513], ["N", 0.1667, 0.1667, 0.3513], ["N", 0.3333, 0.5, 0.3513], ["N", 0.5, 0.8333, 0.3513], ["N", 0.5, 0.3333, 0.3513], ["N", 0.6667, 0.6667, 0.3513], ["N", 0.8333, 1.0, 0.3513], ["N", 0.6667, 0.1667, 0.3513], ["N", 0.8333, 0.5, 0.3513], ["N", 0.0, 0.8333, 0.3513], ["N", 1.0, 0.3333, 0.3513], ["H", 0.3333, 1.0, 0.3303], ["H", 0.1667, 0.1667, 0.3303], ["H", 0.3333, 0.5, 0.3303], ["H", 0.5, 0.8333, 0.3303], ["H", 0.6667, 0.6667, 0.3303], ["H", 0.6667, 0.1667, 0.3303], ["H", 0.8333, 0.5, 0.3303], ["H", 0.0, 0.8333, 0.3303], ["H", 1.0, 0.3333, 0.3303], ["Ga", 0.9976, 0.4992, 0.9981], ["Ga", 0.1677, 0.8397, 0.9993], ["Ga", 0.9959, 1.0, 0.0], ["Ga", 0.1663, 0.3347, 0.9992], ["Ga", 0.3317, 0.6705, 0.9996], ["Ga", 0.3359, 0.1698, 0.0002], ["Ga", 0.4974, 0.5033, 0.0015], ["Ga", 0.6623, 0.8393, 0.9999], ["Ga", 0.4961, 0.0029, 0.9999], ["Ga", 0.6653, 0.3354, 0.9995], ["Ga", 0.8336, 0.6715, 0.0016], ["Ga", 0.8333, 0.1692, 0.999], ["N", 0.1621, 0.6676, 0.0116], ["N", 0.3325, 0.0029, 0.0144], ["N", 0.1653, 0.1678, 0.012], ["N", 0.3293, 0.5019, 0.0128], ["N", 0.4965, 0.8361, 0.0138], ["N", 0.5004, 0.3372, 0.0139], ["N", 0.6651, 0.6736, 0.0135], ["N", 0.8306, 0.0035, 0.0135], ["N", 0.6669, 0.1692, 0.012], ["N", 0.8345, 0.5019, 0.0129], ["N", 0.0002, 0.8368, 0.0133], ["N", 0.9997, 0.3346, 0.0126], ["Ga", 0.1657, 0.6667, 0.0527], ["Ga", 0.3334, 0.0002, 0.0537], ["Ga", 0.1667, 0.1668, 0.053], ["Ga", 0.3325, 0.5003, 0.0534], ["Ga", 0.4997, 0.8338, 0.0535], ["Ga", 0.5003, 0.3334, 0.0537], ["Ga", 0.6666, 0.6681, 0.0536], ["Ga", 0.8328, 0.0005, 0.0534], ["Ga", 0.6668, 0.1668, 0.0529], ["Ga", 0.8339, 0.4998, 0.0532], ["Ga", 0.0007, 0.8341, 0.0535], ["Ga", 0.9999, 0.3335, 0.053], ["N", 0.0, 0.5, 0.0668], ["N", 0.1667, 0.8333, 0.0668], ["N", 0.0, 0.0, 0.0668], ["N", 0.1667, 0.3333, 0.0668], ["N", 0.3333, 0.6667, 0.0668], ["N", 0.3333, 0.1667, 0.0668], ["N", 0.5, 0.5, 0.0668], ["N", 0.6667, 0.8333, 0.0668], ["N", 0.5, 0.0, 0.0668], ["N", 0.6667, 0.3333, 0.0668], ["N", 0.8333, 0.6667, 0.0668], ["N", 0.8333, 0.1667, 0.0668], ["Ga", 0.0, 0.5, 0.1072], ["Ga", 0.1667, 0.8333, 0.1072], ["Ga", 0.0, 0.0, 0.1072], ["Ga", 0.1667, 0.3333, 0.1072], ["Ga", 0.3333, 0.6667, 0.1072], ["Ga", 0.3333, 0.1667, 0.1072], ["Ga", 0.5, 0.5, 0.1072], ["Ga", 0.6667, 0.8333, 0.1072], ["Ga", 0.5, 0.0, 0.1072], ["Ga", 0.6667, 0.3333, 0.1072], ["Ga", 0.8333, 0.6667, 0.1072], ["Ga", 0.8333, 0.1667, 0.1072], ["N", 0.1667, 0.6667, 0.1204], ["N", 0.3333, 1.0, 0.1204], ["N", 0.1667, 0.1667, 0.1204], ["N", 0.3333, 0.5, 0.1204], ["N", 0.5, 0.8333, 0.1204], ["N", 0.5, 0.3333, 0.1204], ["N", 0.6667, 0.6667, 0.1204], ["N", 0.8333, 1.0, 0.1204], ["N", 0.6667, 0.1667, 0.1204], ["N", 0.8333, 0.5, 0.1204], ["N", 0.0, 0.8333, 0.1204], ["N", 1.0, 0.3333, 0.1204], ["Ga", 0.1667, 0.6667, 0.1608], ["Ga", 0.3333, 1.0, 0.1608], ["Ga", 0.1667, 0.1667, 0.1608], ["Ga", 0.3333, 0.5, 0.1608], ["Ga", 0.5, 0.8333, 0.1608], ["Ga", 0.5, 0.3333, 0.1608], ["Ga", 0.6667, 0.6667, 0.1608], ["Ga", 0.8333, 1.0, 0.1608], ["Ga", 0.6667, 0.1667, 0.1608], ["Ga", 0.8333, 0.5, 0.1608], ["Ga", 0.0, 0.8333, 0.1608], ["Ga", 1.0, 0.3333, 0.1608], ["N", 0.0, 0.5, 0.174], ["N", 0.1667, 0.8333, 0.174], ["N", 0.0, 0.0, 0.174], ["N", 0.1667, 0.3333, 0.174], ["N", 0.3333, 0.6667, 0.174], ["N", 0.3333, 0.1667, 0.174], ["N", 0.5, 0.5, 0.174], ["N", 0.6667, 0.8333, 0.174], ["N", 0.5, 0.0, 0.174], ["N", 0.6667, 0.3333, 0.174], ["N", 0.8333, 0.6667, 0.174], ["N", 0.8333, 0.1667, 0.174], ["Ga", 0.0, 0.5, 0.2143], ["Ga", 0.1667, 0.8333, 0.2143], ["Ga", 0.0, 0.0, 0.2143], ["Ga", 0.1667, 0.3333, 0.2143], ["Ga", 0.3333, 0.6667, 0.2143], ["Ga", 0.3333, 0.1667, 0.2143], ["Ga", 0.5, 0.5, 0.2143], ["Ga", 0.6667, 0.8333, 0.2143], ["Ga", 0.5, 0.0, 0.2143], ["Ga", 0.6667, 0.3333, 0.2143], ["Ga", 0.8333, 0.6667, 0.2143], ["Ga", 0.8333, 0.1667, 0.2143], ["N", 0.1667, 0.6667, 0.2275], ["N", 0.3333, 1.0, 0.2275], ["N", 0.1667, 0.1667, 0.2275], ["N", 0.3333, 0.5, 0.2275], ["N", 0.5, 0.8333, 0.2275], ["N", 0.5, 0.3333, 0.2275], ["N", 0.6667, 0.6667, 0.2275], ["N", 0.8333, 1.0, 0.2275], ["N", 0.6667, 0.1667, 0.2275], ["N", 0.8333, 0.5, 0.2275], ["N", 0.0, 0.8333, 0.2275], ["N", 1.0, 0.3333, 0.2275], ["H", 0.3333, 1.0, 0.2486], ["H", 0.1667, 0.1667, 0.2486], ["H", 0.3333, 0.5, 0.2486], ["H", 0.5, 0.8333, 0.2486], ["H", 0.6667, 0.6667, 0.2486], ["H", 0.6667, 0.1667, 0.2486], ["H", 0.8333, 0.5, 0.2486], ["H", 0.0, 0.8333, 0.2486], ["H", 1.0, 0.3333, 0.2486], ["O", 0.3439, 0.5703, 0.8667], ["Ge", 0.9937, 0.5367, 0.8212], ["O", 0.2181, 0.2142, 0.7737], ["O", 0.0651, 0.6124, 0.7381], ["O", 0.5595, 0.5401, 0.6167], ["O", 0.9518, 0.6631, 0.9082], ["O", 0.3449, 0.6434, 0.7522], ["O", 0.9453, 0.9814, 0.9633], ["O", 0.0914, 0.3781, 0.8462], ["O", 0.7567, 0.1495, 0.8574], ["O", 0.1642, 0.3139, 0.6176], ["O", 0.1726, 0.0421, 0.9176], ["Ta", 0.6304, 0.1537, 0.8945], ["Ta", 0.8224, 0.9846, 0.9385], ["O", 0.5276, 0.8587, 0.8573], ["O", 0.4943, 0.1588, 0.9142], ["O", 0.9558, 0.8876, 0.8782], ["O", 0.9617, 0.1371, 0.915], ["Ge", 0.8384, 0.8333, 0.7484], ["Ge", 0.7669, 0.5635, 0.7852], ["O", 0.2853, 0.8695, 0.7622], ["Ta", 0.6192, 0.896, 0.6434], ["O", 0.48, 0.8802, 0.8013], ["Ta", 0.4149, 0.9998, 0.7902], ["O", 0.6513, 0.8845, 0.9621], ["O", 0.58, 0.1345, 0.809], ["Ta", 0.614, 0.0075, 0.8315], ["Ta", 0.0537, 0.2014, 0.7589], ["Ge", 0.057, 0.5347, 0.6717], ["O", 0.6077, 0.4338, 0.7967], ["O", 0.8013, 0.4924, 0.7552], ["O", 0.4397, 0.1649, 0.7685], ["Ge", 0.6241, 0.673, 0.7032], ["O", 0.4452, 0.4537, 0.7611], ["O", 0.1445, 0.8462, 0.6215], ["O", 0.9108, 0.6236, 0.807], ["O", 0.1381, 0.597, 0.7979], ["O", 0.8138, 0.661, 0.9639], ["O", 0.76, 0.714, 0.7754], ["Ta", 0.4181, 0.3029, 0.7854], ["O", 0.7736, 0.0318, 0.8146], ["O", 0.0183, 0.0154, 0.6161], ["O", 0.5084, 0.5099, 0.9636], ["O", 0.7084, 0.8191, 0.7255], ["Ge", 0.0172, 0.1704, 0.6306], ["O", 0.8562, 0.1761, 0.9594], ["O", 0.6958, 0.3088, 0.6187], ["O", 0.4438, 0.5622, 0.7079], ["O", 0.9957, 0.1179, 0.8538], ["O", 0.3501, 0.6981, 0.9622], ["Ta", 0.9266, 0.2107, 0.832], ["Ge", 0.3536, 0.1065, 0.6488], ["O", 0.6698, 0.3589, 0.9617], ["Ta", 0.8774, 0.1916, 0.6868], ["O", 0.2065, 0.2911, 0.8896], ["O", 0.8636, 0.1543, 0.6174], ["Ge", 0.5027, 0.7138, 0.8765], ["Ta", 0.3059, 0.0203, 0.9388], ["O", 0.3543, 0.1697, 0.963], ["O", 0.231, 0.078, 0.8656], ["O", 0.5049, 0.1004, 0.8601], ["O", 0.7011, 0.8239, 0.6178], ["Ta", 0.8024, 0.7134, 0.8882], ["O", 0.6564, 0.0251, 0.9154], ["Ta", 0.2042, 0.6767, 0.7633], ["Ta", 0.2699, 0.7683, 0.6443], ["O", 0.785, 0.8285, 0.9179], ["Ge", 0.366, 0.1132, 0.8443], ["Ge", 0.3525, 0.4989, 0.7388], ["O", 0.3709, 0.1637, 0.6154], ["Ta", 0.4647, 0.8436, 0.939], ["Ta", 0.0926, 0.0875, 0.8863], ["O", 0.7873, 0.3369, 0.8991], ["O", 0.0884, 0.583, 0.6364], ["O", 0.4947, 0.2358, 0.6668], ["O", 0.7096, 0.4956, 0.658], ["O", 0.3131, 0.7708, 0.6055], ["O", 0.0374, 0.374, 0.6788], ["O", 0.4933, 0.7345, 0.9115], ["O", 0.4356, 0.7555, 0.6499], ["O", 0.9479, 0.0035, 0.7584], ["Ta", 0.7192, 0.6458, 0.6392], ["O", 0.7632, 0.2728, 0.6755], ["O", 0.8075, 0.5643, 0.8649], ["O", 0.1816, 0.88, 0.9625], ["O", 0.579, 0.9899, 0.6167], ["O", 0.2098, 0.6895, 0.681], ["O", 0.6672, 0.544, 0.9104], ["O", 0.1826, 0.0477, 0.6608], ["O", 0.7107, 0.58, 0.7106], ["O", 0.9189, 0.1802, 0.7233], ["O", 0.8498, 0.6705, 0.6123], ["Ta", 0.015, 0.3286, 0.9395], ["O", 0.3845, 0.2525, 0.8236], ["O", 0.9981, 0.2406, 0.7915], ["O", 0.6512, 0.7025, 0.8677], ["O", 0.9017, 0.8015, 0.658], ["O", 0.713, 0.0133, 0.6733], ["O", 0.0739, 0.4429, 0.9028], ["O", 0.0553, 0.5957, 0.8548], ["O", 0.9847, 0.1305, 0.6653], ["O", 0.3452, 0.8818, 0.9184], ["O", 0.3674, 0.9572, 0.6548], ["Ge", 0.6663, 0.3204, 0.6536], ["O", 0.9264, 0.548, 0.6896], ["Ta", 0.6616, 0.512, 0.9478], ["Ta", 0.8826, 0.5992, 0.7231], ["Ta", 0.9261, 0.5244, 0.8852], ["O", 0.1551, 0.3352, 0.96], ["O", 0.9936, 0.4588, 0.9597], ["O", 0.4741, 0.9972, 0.9622], ["O", 0.177, 0.3697, 0.7375], ["Ge", 0.0515, 0.9106, 0.641], ["O", 0.9535, 0.7886, 0.7312], ["Ge", 0.1867, 0.4263, 0.8767], ["O", 0.2949, 0.9761, 0.819], ["O", 0.8809, 0.359, 0.8211], ["O", 0.6406, 0.7232, 0.6684]]}, "structure_after_r2scan": {"lattice_angstrom": [[9.567, 5.524, 0.0], [-9.567, 5.524, 0.0], [0.0, 0.0, 48.468]], "sites_fractional": [["Ga", 0.9996, 0.4974, 0.5748], ["Ga", 0.166, 0.8305, 0.5809], ["Ga", 0.0023, 0.9981, 0.5766], ["Ga", 0.1712, 0.3312, 0.5797], ["Ga", 0.334, 0.6674, 0.5773], ["Ga", 0.3372, 0.1629, 0.5791], ["Ga", 0.5073, 0.5012, 0.5802], ["Ga", 0.6716, 0.8289, 0.5792], ["Ga", 0.5073, 0.9936, 0.5811], ["Ga", 0.6646, 0.3264, 0.582], ["Ga", 0.8356, 0.6654, 0.5758], ["Ga", 0.8329, 0.1629, 0.5804], ["N", 0.1624, 0.6651, 0.5649], ["N", 0.3376, 0.9927, 0.5673], ["N", 0.1713, 0.1653, 0.5654], ["N", 0.3366, 0.4994, 0.5671], ["N", 0.5063, 0.8302, 0.5653], ["N", 0.5035, 0.3328, 0.5665], ["N", 0.6691, 0.6656, 0.5642], ["N", 0.835, 0.998, 0.5656], ["N", 0.6685, 0.1639, 0.5666], ["N", 0.8309, 0.493, 0.566], ["N", 0.0057, 0.8341, 0.5648], ["N", 0.0023, 0.3314, 0.5664], ["Ga", 0.1664, 0.6678, 0.5247], ["Ga", 0.3344, 0.9987, 0.5264], ["Ga", 0.168, 0.1668, 0.5253], ["Ga", 0.3343, 0.4997, 0.526], ["Ga", 0.5019, 0.8342, 0.5255], ["Ga", 0.5011, 0.3337, 0.5262], ["Ga", 0.666, 0.6669, 0.5249], ["Ga", 0.8327, 0.9994, 0.5255], ["Ga", 0.6666, 0.1663, 0.5263], ["Ga", 0.8315, 0.4979, 0.5251], ["Ga", 0.0016, 0.834, 0.5249], ["Ga", 0.0, 0.3318, 0.5254], ["N", 0.0, 0.5, 0.5121], ["N", 0.1667, 0.8333, 0.5121], ["N", 0.0, 0.0, 0.5121], ["N", 0.1667, 0.3333, 0.5121], ["N", 0.3333, 0.6667, 0.5121], ["N", 0.3333, 0.1667, 0.5121], ["N", 0.5, 0.5, 0.5121], ["N", 0.6667, 0.8333, 0.5121], ["N", 0.5, 0.0, 0.5121], ["N", 0.6667, 0.3333, 0.5121], ["N", 0.8333, 0.6667, 0.5121], ["N", 0.8333, 0.1667, 0.5121], ["Ga", 0.0, 0.5, 0.4717], ["Ga", 0.1667, 0.8333, 0.4717], ["Ga", 0.0, 0.0, 0.4717], ["Ga", 0.1667, 0.3333, 0.4717], ["Ga", 0.3333, 0.6667, 0.4717], ["Ga", 0.3333, 0.1667, 0.4717], ["Ga", 0.5, 0.5, 0.4717], ["Ga", 0.6667, 0.8333, 0.4717], ["Ga", 0.5, 0.0, 0.4717], ["Ga", 0.6667, 0.3333, 0.4717], ["Ga", 0.8333, 0.6667, 0.4717], ["Ga", 0.8333, 0.1667, 0.4717], ["N", 0.1667, 0.6667, 0.4585], ["N", 0.3333, 1.0, 0.4585], ["N", 0.1667, 0.1667, 0.4585], ["N", 0.3333, 0.5, 0.4585], ["N", 0.5, 0.8333, 0.4585], ["N", 0.5, 0.3333, 0.4585], ["N", 0.6667, 0.6667, 0.4585], ["N", 0.8333, 1.0, 0.4585], ["N", 0.6667, 0.1667, 0.4585], ["N", 0.8333, 0.5, 0.4585], ["N", 0.0, 0.8333, 0.4585], ["N", 1.0, 0.3333, 0.4585], ["Ga", 0.1667, 0.6667, 0.4181], ["Ga", 0.3333, 1.0, 0.4181], ["Ga", 0.1667, 0.1667, 0.4181], ["Ga", 0.3333, 0.5, 0.4181], ["Ga", 0.5, 0.8333, 0.4181], ["Ga", 0.5, 0.3333, 0.4181], ["Ga", 0.6667, 0.6667, 0.4181], ["Ga", 0.8333, 1.0, 0.4181], ["Ga", 0.6667, 0.1667, 0.4181], ["Ga", 0.8333, 0.5, 0.4181], ["Ga", 0.0, 0.8333, 0.4181], ["Ga", 1.0, 0.3333, 0.4181], ["N", 0.0, 0.5, 0.4049], ["N", 0.1667, 0.8333, 0.4049], ["N", 0.0, 0.0, 0.4049], ["N", 0.1667, 0.3333, 0.4049], ["N", 0.3333, 0.6667, 0.4049], ["N", 0.3333, 0.1667, 0.4049], ["N", 0.5, 0.5, 0.4049], ["N", 0.6667, 0.8333, 0.4049], ["N", 0.5, 0.0, 0.4049], ["N", 0.6667, 0.3333, 0.4049], ["N", 0.8333, 0.6667, 0.4049], ["N", 0.8333, 0.1667, 0.4049], ["Ga", 0.0, 0.5, 0.3645], ["Ga", 0.1667, 0.8333, 0.3645], ["Ga", 0.0, 0.0, 0.3645], ["Ga", 0.1667, 0.3333, 0.3645], ["Ga", 0.3333, 0.6667, 0.3645], ["Ga", 0.3333, 0.1667, 0.3645], ["Ga", 0.5, 0.5, 0.3645], ["Ga", 0.6667, 0.8333, 0.3645], ["Ga", 0.5, 0.0, 0.3645], ["Ga", 0.6667, 0.3333, 0.3645], ["Ga", 0.8333, 0.6667, 0.3645], ["Ga", 0.8333, 0.1667, 0.3645], ["N", 0.1667, 0.6667, 0.3513], ["N", 0.3333, 1.0, 0.3513], ["N", 0.1667, 0.1667, 0.3513], ["N", 0.3333, 0.5, 0.3513], ["N", 0.5, 0.8333, 0.3513], ["N", 0.5, 0.3333, 0.3513], ["N", 0.6667, 0.6667, 0.3513], ["N", 0.8333, 1.0, 0.3513], ["N", 0.6667, 0.1667, 0.3513], ["N", 0.8333, 0.5, 0.3513], ["N", 0.0, 0.8333, 0.3513], ["N", 1.0, 0.3333, 0.3513], ["H", 0.3333, 1.0, 0.3303], ["H", 0.1667, 0.1667, 0.3303], ["H", 0.3333, 0.5, 0.3303], ["H", 0.5, 0.8333, 0.3303], ["H", 0.6667, 0.6667, 0.3303], ["H", 0.6667, 0.1667, 0.3303], ["H", 0.8333, 0.5, 0.3303], ["H", 0.0, 0.8333, 0.3303], ["H", 1.0, 0.3333, 0.3303], ["Ga", 0.9957, 0.4977, 0.9982], ["Ga", 0.1654, 0.8386, 0.9994], ["Ga", 0.9933, 0.9981, 0.0], ["Ga", 0.1645, 0.3334, 0.9992], ["Ga", 0.3301, 0.6697, 0.9999], ["Ga", 0.3339, 0.1686, 0.0001], ["Ga", 0.4959, 0.5023, 0.0018], ["Ga", 0.6599, 0.8384, 0.0002], ["Ga", 0.4939, 0.0017, 0.9997], ["Ga", 0.6633, 0.3342, 0.9996], ["Ga", 0.8311, 0.6696, 0.0014], ["Ga", 0.8313, 0.1678, 0.9992], ["N", 0.1604, 0.6667, 0.0117], ["N", 0.3307, 0.002, 0.0143], ["N", 0.1631, 0.1664, 0.012], ["N", 0.3276, 0.5009, 0.0128], ["N", 0.4947, 0.8357, 0.0139], ["N", 0.4986, 0.3358, 0.014], ["N", 0.6635, 0.6728, 0.0135], ["N", 0.8287, 0.0023, 0.0135], ["N", 0.6651, 0.168, 0.012], ["N", 0.8328, 0.5007, 0.0128], ["N", 0.9976, 0.8351, 0.0133], ["N", 0.9981, 0.3334, 0.0127], ["Ga", 0.1653, 0.6666, 0.0527], ["Ga", 0.3332, 0.0001, 0.0537], ["Ga", 0.1663, 0.1666, 0.0529], ["Ga", 0.3321, 0.5001, 0.0534], ["Ga", 0.4995, 0.8339, 0.0536], ["Ga", 0.5, 0.3331, 0.0537], ["Ga", 0.6664, 0.6681, 0.0536], ["Ga", 0.8325, 0.0004, 0.0535], ["Ga", 0.6665, 0.1666, 0.0529], ["Ga", 0.8337, 0.4997, 0.0532], ["Ga", 0.0002, 0.8338, 0.0535], ["Ga", 0.9997, 0.3334, 0.0531], ["N", 0.0, 0.5, 0.0668], ["N", 0.1667, 0.8333, 0.0668], ["N", 0.0, 0.0, 0.0668], ["N", 0.1667, 0.3333, 0.0668], ["N", 0.3333, 0.6667, 0.0668], ["N", 0.3333, 0.1667, 0.0668], ["N", 0.5, 0.5, 0.0668], ["N", 0.6667, 0.8333, 0.0668], ["N", 0.5, 0.0, 0.0668], ["N", 0.6667, 0.3333, 0.0668], ["N", 0.8333, 0.6667, 0.0668], ["N", 0.8333, 0.1667, 0.0668], ["Ga", 0.0, 0.5, 0.1072], ["Ga", 0.1667, 0.8333, 0.1072], ["Ga", 0.0, 0.0, 0.1072], ["Ga", 0.1667, 0.3333, 0.1072], ["Ga", 0.3333, 0.6667, 0.1072], ["Ga", 0.3333, 0.1667, 0.1072], ["Ga", 0.5, 0.5, 0.1072], ["Ga", 0.6667, 0.8333, 0.1072], ["Ga", 0.5, 0.0, 0.1072], ["Ga", 0.6667, 0.3333, 0.1072], ["Ga", 0.8333, 0.6667, 0.1072], ["Ga", 0.8333, 0.1667, 0.1072], ["N", 0.1667, 0.6667, 0.1204], ["N", 0.3333, 1.0, 0.1204], ["N", 0.1667, 0.1667, 0.1204], ["N", 0.3333, 0.5, 0.1204], ["N", 0.5, 0.8333, 0.1204], ["N", 0.5, 0.3333, 0.1204], ["N", 0.6667, 0.6667, 0.1204], ["N", 0.8333, 1.0, 0.1204], ["N", 0.6667, 0.1667, 0.1204], ["N", 0.8333, 0.5, 0.1204], ["N", 0.0, 0.8333, 0.1204], ["N", 1.0, 0.3333, 0.1204], ["Ga", 0.1667, 0.6667, 0.1608], ["Ga", 0.3333, 1.0, 0.1608], ["Ga", 0.1667, 0.1667, 0.1608], ["Ga", 0.3333, 0.5, 0.1608], ["Ga", 0.5, 0.8333, 0.1608], ["Ga", 0.5, 0.3333, 0.1608], ["Ga", 0.6667, 0.6667, 0.1608], ["Ga", 0.8333, 1.0, 0.1608], ["Ga", 0.6667, 0.1667, 0.1608], ["Ga", 0.8333, 0.5, 0.1608], ["Ga", 0.0, 0.8333, 0.1608], ["Ga", 1.0, 0.3333, 0.1608], ["N", 0.0, 0.5, 0.174], ["N", 0.1667, 0.8333, 0.174], ["N", 0.0, 0.0, 0.174], ["N", 0.1667, 0.3333, 0.174], ["N", 0.3333, 0.6667, 0.174], ["N", 0.3333, 0.1667, 0.174], ["N", 0.5, 0.5, 0.174], ["N", 0.6667, 0.8333, 0.174], ["N", 0.5, 0.0, 0.174], ["N", 0.6667, 0.3333, 0.174], ["N", 0.8333, 0.6667, 0.174], ["N", 0.8333, 0.1667, 0.174], ["Ga", 0.0, 0.5, 0.2143], ["Ga", 0.1667, 0.8333, 0.2143], ["Ga", 0.0, 0.0, 0.2143], ["Ga", 0.1667, 0.3333, 0.2143], ["Ga", 0.3333, 0.6667, 0.2143], ["Ga", 0.3333, 0.1667, 0.2143], ["Ga", 0.5, 0.5, 0.2143], ["Ga", 0.6667, 0.8333, 0.2143], ["Ga", 0.5, 0.0, 0.2143], ["Ga", 0.6667, 0.3333, 0.2143], ["Ga", 0.8333, 0.6667, 0.2143], ["Ga", 0.8333, 0.1667, 0.2143], ["N", 0.1667, 0.6667, 0.2275], ["N", 0.3333, 1.0, 0.2275], ["N", 0.1667, 0.1667, 0.2275], ["N", 0.3333, 0.5, 0.2275], ["N", 0.5, 0.8333, 0.2275], ["N", 0.5, 0.3333, 0.2275], ["N", 0.6667, 0.6667, 0.2275], ["N", 0.8333, 1.0, 0.2275], ["N", 0.6667, 0.1667, 0.2275], ["N", 0.8333, 0.5, 0.2275], ["N", 0.0, 0.8333, 0.2275], ["N", 1.0, 0.3333, 0.2275], ["H", 0.3333, 1.0, 0.2486], ["H", 0.1667, 0.1667, 0.2486], ["H", 0.3333, 0.5, 0.2486], ["H", 0.5, 0.8333, 0.2486], ["H", 0.6667, 0.6667, 0.2486], ["H", 0.6667, 0.1667, 0.2486], ["H", 0.8333, 0.5, 0.2486], ["H", 0.0, 0.8333, 0.2486], ["H", 1.0, 0.3333, 0.2486], ["O", 0.3276, 0.561, 0.8665], ["Ge", 0.9708, 0.5264, 0.8211], ["O", 0.1938, 0.1986, 0.7739], ["O", 0.0386, 0.596, 0.7386], ["O", 0.5569, 0.536, 0.6165], ["O", 0.9353, 0.6507, 0.9081], ["O", 0.3233, 0.6253, 0.7529], ["O", 0.9371, 0.9729, 0.9635], ["O", 0.0734, 0.3698, 0.8461], ["O", 0.7364, 0.1366, 0.8574], ["O", 0.1621, 0.3106, 0.6174], ["O", 0.1626, 0.0377, 0.9176], ["Ta", 0.615, 0.1433, 0.8937], ["Ta", 0.8143, 0.9766, 0.9388], ["O", 0.5078, 0.8495, 0.8574], ["O", 0.4803, 0.151, 0.9137], ["O", 0.9402, 0.8792, 0.8788], ["O", 0.9522, 0.1278, 0.9151], ["Ge", 0.8087, 0.8208, 0.7499], ["Ge", 0.7406, 0.5515, 0.7857], ["O", 0.2614, 0.8519, 0.7624], ["Ta", 0.6113, 0.8961, 0.644], ["O", 0.4602, 0.8664, 0.8011], ["Ta", 0.3936, 0.9847, 0.7893], ["O", 0.6441, 0.8808, 0.9624], ["O", 0.5592, 0.1209, 0.8083], ["Ta", 0.594, 0.9948, 0.8306], ["Ta", 0.03, 0.1889, 0.7595], ["Ge", 0.0449, 0.5379, 0.6739], ["O", 0.5821, 0.421, 0.7973], ["O", 0.7772, 0.4814, 0.756], ["O", 0.418, 0.1507, 0.768], ["Ge", 0.6016, 0.6612, 0.7032], ["O", 0.4246, 0.4355, 0.7591], ["O", 0.1436, 0.8401, 0.62], ["O", 0.8841, 0.6108, 0.8077], ["O", 0.1127, 0.5833, 0.7977], ["O", 0.8056, 0.6534, 0.9639], ["O", 0.7336, 0.7035, 0.7772], ["Ta", 0.395, 0.2879, 0.7845], ["O", 0.7556, 0.0213, 0.8146], ["O", 0.0122, 0.0106, 0.616], ["O", 0.5033, 0.5042, 0.964], ["O", 0.6783, 0.803, 0.7267], ["Ge", 0.0147, 0.1682, 0.6305], ["O", 0.8514, 0.1706, 0.9597], ["O", 0.6925, 0.3081, 0.6185], ["O", 0.4206, 0.5511, 0.707], ["O", 0.9775, 0.1106, 0.8546], ["O", 0.3461, 0.6956, 0.9625], ["Ta", 0.9075, 0.201, 0.8324], ["Ge", 0.3475, 0.1031, 0.6483], ["O", 0.6636, 0.3528, 0.9617], ["Ta", 0.8744, 0.1949, 0.6871], ["O", 0.1954, 0.2831, 0.889], ["O", 0.8603, 0.1514, 0.6174], ["Ge", 0.4852, 0.7051, 0.8763], ["Ta", 0.2968, 0.0169, 0.9386], ["O", 0.3469, 0.1661, 0.9629], ["O", 0.2108, 0.0638, 0.8648], ["O", 0.4856, 0.0895, 0.8594], ["O", 0.6882, 0.8178, 0.6183], ["Ta", 0.7853, 0.7039, 0.8879], ["O", 0.6438, 0.0188, 0.9155], ["Ta", 0.1813, 0.6594, 0.7629], ["Ta", 0.2645, 0.7602, 0.6454], ["O", 0.772, 0.819, 0.9185], ["Ge", 0.3462, 0.0997, 0.8434], ["Ge", 0.33, 0.4835, 0.7378], ["O", 0.368, 0.1685, 0.6155], ["Ta", 0.4572, 0.8406, 0.9389], ["Ta", 0.0778, 0.0787, 0.8864], ["O", 0.7699, 0.3263, 0.8983], ["O", 0.074, 0.5781, 0.6386], ["O", 0.489, 0.2305, 0.6668], ["O", 0.7024, 0.4937, 0.6577], ["O", 0.3141, 0.7247, 0.6107], ["O", 0.0313, 0.383, 0.6843], ["O", 0.4797, 0.7279, 0.9113], ["O", 0.4375, 0.7675, 0.6572], ["O", 0.916, 0.9908, 0.7603], ["Ta", 0.7133, 0.6458, 0.6393], ["O", 0.7592, 0.2745, 0.6751], ["O", 0.7889, 0.5544, 0.8648], ["O", 0.1744, 0.8775, 0.9627], ["O", 0.5667, 0.9858, 0.617], ["O", 0.2002, 0.6914, 0.6827], ["O", 0.6523, 0.5383, 0.9104], ["O", 0.1748, 0.0406, 0.6598], ["O", 0.6855, 0.5671, 0.7115], ["O", 0.8999, 0.1688, 0.7239], ["O", 0.85, 0.6813, 0.6125], ["Ta", 0.0086, 0.3232, 0.9397], ["O", 0.362, 0.2372, 0.8228], ["O", 0.9791, 0.2343, 0.7922], ["O", 0.6347, 0.6957, 0.8678], ["O", 0.8985, 0.7995, 0.6585], ["O", 0.7153, 0.0166, 0.6725], ["O", 0.0604, 0.4321, 0.9025], ["O", 0.0388, 0.5897, 0.8543], ["O", 0.9904, 0.1452, 0.6658], ["O", 0.3338, 0.8752, 0.9187], ["O", 0.3597, 0.9535, 0.6534], ["Ge", 0.66, 0.3187, 0.6531], ["O", 0.9123, 0.5535, 0.69], ["Ta", 0.6539, 0.5049, 0.9477], ["Ta", 0.8591, 0.5902, 0.724], ["Ta", 0.909, 0.5146, 0.8845], ["O", 0.1492, 0.3297, 0.96], ["O", 0.9885, 0.4534, 0.96], ["O", 0.4677, 0.9942, 0.9622], ["O", 0.1541, 0.3558, 0.7378], ["Ge", 0.0457, 0.9013, 0.6398], ["O", 0.9264, 0.777, 0.7334], ["Ge", 0.1709, 0.4155, 0.8762], ["O", 0.2756, 0.9612, 0.8185], ["O", 0.8576, 0.3486, 0.8232], ["O", 0.6358, 0.7185, 0.6689]]}, "definitions": "The barrier for holes is the channel's valence edge less the insulator's, and that for electrons is the insulator's conduction edge less the channel's. By our own rule, the glass's valence edge passes over one filled level for every 20 anions, which in oxides usually puts it 0.2 to 0.7 eV under the highest, and with nitrogen can put it further. Its conduction edge passes over up to as many empty levels that are spread over fewer than ten atoms.", "run_times": ["r²SCAN and HSE06 on the channel's crystal (4 atoms): 11 s on 16 vCPUs (Intel Xeon).", "melt, quench and vibrations of the glass with PET-MAD, 6 runs (99 atoms): 1,919 to 2,270 s each on 4 vCPUs (AMD EPYC).", "r²SCAN relaxation of the glass in the DFT code, 6 runs (99 atoms): 188 to 647 s each on 16 vCPUs (AMD EPYC, Intel Xeon).", "levels of the glass in the DFT code, once with HSE06 and twice with dielectric-dependent PBE0, 6 runs (99 atoms): 262 to 554 s each on 16 vCPUs (AMD EPYC, Intel Xeon).", "melt and quench of the insulator on the channel with PET-MAD, 10 runs (286 atoms): 728 to 1,750 s each on 16 vCPUs (AMD EPYC, Intel Xeon).", "r²SCAN relaxation of the stack in the DFT code, 10 runs (376 atoms): 427 to 840 s each on 16 vCPUs (AMD EPYC, Intel Xeon)."]}